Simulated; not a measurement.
{"material": "amorphous SiO₂/largely crystalline HfO₂ with an oxide layer of Mg, at 3.6×10¹⁴ cations/cm²", "family": "thinner and thicker dipole layers between amorphous silica and largely crystalline hafnia", "design": {"dopant": "Mg", "codopant": null, "share": 50, "cations": 4}, "added_cations_1e14_per_cm2": {"Mg": 3.63}, "method": "Learned potentials made this structure. NEP89 quenched the two films, and PET-MAD relaxed them, and then, with every mass set to 25 u, melted the middle of the stack at 5000 K, held it at 3200 K for 4.5 ps, cooled it to 1400 K in 9 ps and then to 100 K, and relaxed it. r²SCAN at 500 eV (PAW, Γ point, dipole correction) then relaxed it for up to 12 steps, towards 0.12 eV/Å. Atoms tagged 0 stayed where the potentials put them, and those tagged 2 moved as one body. The undoped stacks' and crystalline oxides' values were calculated beforehand in the DFT code, with the same PAW files. A threshold shift is the vacuum step of a blank, which is the same stack with a layer of HfO₂, less this stack's. The blank's layer has as many cations as this one. What HSE06 adds to the blank is taken from a blank with eight. No cell was tested for whether bonds still join the silica to the hafnia.", "check_against_measurements": "At this dose the method failed its check. With La, Al and Y, mean shifts from the blank were 0.165 V off, where predicting no shift gives 0.166, though the three came out in the measured order. From the stack with no layer, which wasn't the check's zero, they were 0.05 V off. The measured values were interpolated or scaled from other doses, and the other elements and quantities are unchecked at this one. Measured with Mg alone, in other stacks: −0.2 V (Ritzenthaler et al., ICICDT 2015) and −0.5 V (Sato et al., VLSI Symposium 2008), both at unknown doses.", "limits": "There is no silicon channel, gate metal or fixed charge, and the layer was put at the interface by hand. The potentials have no explicit long-range electrostatics. PET-MAD's energies favour large dipoles more than r²SCAN's do, so it probably exaggerates differences between layers. The slab's free faces can set its gap. The melt's height is fixed by an assumed volume for each oxide, which the added thickness mostly repeats.", "note": "This is one small glass. Its step scatters from glass to glass by 0.6 to 1.2 V, depending on the layer, so only the mean of many is a prediction. A state's shares are as the DFT code divides it among the atoms, and another division would give other shares.", "zero_of_the_shifts": "The blank only adds HfO₂ to HfO₂, which should shift nothing, yet its vacuum step lies 0.21 ± 0.05 V from that of the stack with no layer, for an unknown cause. So the zero of these shifts is unsure by about that much, and those from the blank were mostly more negative than the measured ones.", "threshold_shift_of_all_cells_V": {"mean": -0.235, "standard_error": 0.078, "cells": 127, "mean_from_the_stack_with_no_layer": -0.021}, "r2SCAN": {"vacuum_step_hafnia_less_silica_eV": -1.402, "slab_gap_eV": 4.263, "highest_filled_state_shares": {"Si": 0.0, "O": 0.95, "Hf": 0.05, "Mg": 0.0}, "lowest_empty_state_shares": {"Si": 0.01, "O": 0.48, "Hf": 0.5, "Mg": 0.01}, "threshold_shift_V": 0.391, "largest_force_left_eV_per_angstrom": 0.057, "dopants": {"Mg": {"effective_coordination_number": 4.1, "oxygen_bond_angstrom": 2.012, "share_of_its_oxygens_on_Si": 0.47, "share_of_its_oxygens_on_Hf": 0.71}}, "Si_O_Si_bridges": 41, "oxygens_on_one_Si": 14, "O_O_bonds": 0}, "structure_from_the_learned_potentials": {"cell_angstrom": [10.5, 10.5, 27.0], "elements": "Si O Si Si Si O O O O Si O O Si O O O O O Si O O Si O O Si Si O Si O Si O O O O Si O O Si O Si O O O Si Si O Si Si Si O Si O O O Si O O O O O O O O Si O O O O O Si O O Hf O Hf O O O O O O Hf O O O Hf Hf O Hf O O Hf Hf Hf O O Hf O Hf O O Hf Hf Hf O Hf O O O Hf O O Hf Hf Hf O O O O O O Hf O O Hf O O O O O O O O O O Hf O O Hf Hf O O O O Mg O O Mg O Mg O Mg", "tags": "00001001110001000001110011011001110110111000011011000011100110111100100022121212221221212222211121112112212222112212212112211122222111111211111111111111", "positions_angstrom": [[8.664, 9.329, 6.073], [10.185, 8.838, 6.012], [7.684, 6.596, 5.926], [7.259, 2.282, 8.352], [5.715, 9.529, 11.483], [2.057, 10.131, 5.994], [5.978, 1.662, 7.558], [4.454, 6.007, 12.994], [4.625, 3.444, 12.853], [2.596, 2.259, 8.999], [9.453, 3.037, 5.079], [3.985, 9.291, 7.469], [4.941, 5.082, 6.099], [9.858, 0.108, 10.62], [10.035, 4.465, 7.328], [1.264, 8.725, 8.058], [8.048, 9.364, 7.593], [1.68, 3.224, 8.125], [7.469, 8.053, 8.392], [1.29, 0.286, 12.489], [3.306, 7.635, 9.352], [0.982, 0.355, 10.92], [6.226, 5.941, 5.583], [8.746, 0.332, 5.462], [5.103, 4.264, 9.07], [5.156, 4.765, 12.1], [8.416, 2.32, 7.236], [8.271, 10.345, 10.271], [3.968, 3.106, 9.283], [5.539, 1.998, 6.012], [4.389, 0.881, 5.742], [10.239, 6.052, 12.0], [0.736, 7.346, 10.071], [7.78, 1.155, 9.424], [3.386, 0.126, 6.783], [1.667, 1.692, 10.229], [0.554, 4.812, 9.796], [2.026, 5.938, 5.946], [4.726, 10.468, 12.398], [7.56, 4.293, 13.684], [6.64, 3.635, 9.002], [6.88, 1.986, 5.09], [7.811, 8.13, 5.325], [4.512, 8.522, 8.77], [0.859, 4.606, 8.242], [7.203, 10.452, 11.579], [8.68, 9.021, 15.016], [1.22, 8.806, 6.436], [0.835, 5.969, 10.884], [5.001, 5.043, 10.501], [9.922, 4.499, 5.699], [8.8, 5.603, 5.304], [1.813, 5.718, 7.547], [5.887, 7.891, 8.252], [2.845, 6.488, 12.949], [9.138, 4.474, 13.803], [6.017, 8.139, 12.126], [4.932, 5.23, 7.703], [3.539, 5.602, 5.481], [1.922, 9.659, 10.336], [9.018, 1.494, 17.217], [0.9, 5.006, 5.183], [5.059, 9.51, 9.984], [1.827, 8.317, 9.472], [7.953, 8.75, 9.841], [8.261, 3.82, 16.951], [4.967, 3.49, 5.788], [1.839, 7.519, 5.693], [1.87, 5.858, 14.12], [8.409, 1.913, 5.665], [7.998, 6.759, 7.54], [3.024, 1.074, 8.027], [6.187, 5.263, 20.395], [7.298, 3.513, 20.105], [5.624, 9.252, 16.117], [10.02, 0.011, 19.907], [2.319, 5.83, 11.545], [7.629, 1.764, 21.919], [0.857, 3.484, 16.127], [4.82, 1.761, 21.871], [10.019, 3.506, 19.903], [3.522, 0.01, 21.494], [6.784, 4.89, 12.343], [2.05, 0.01, 20.102], [7.3, 0.016, 20.105], [3.002, 10.096, 13.294], [0.935, 1.76, 20.384], [6.998, 5.503, 14.686], [0.937, 8.761, 20.386], [2.378, 8.762, 21.916], [2.377, 1.763, 21.91], [8.774, 3.511, 21.492], [0.936, 5.259, 20.385], [10.143, 3.406, 17.652], [6.837, 10.266, 17.195], [1.229, 0.09, 16.3], [6.187, 8.765, 20.393], [0.827, 8.766, 18.25], [10.053, 7.069, 17.667], [8.183, 6.65, 17.587], [4.771, 0.014, 19.911], [4.201, 6.705, 17.843], [2.516, 9.102, 16.828], [8.774, 0.013, 21.494], [7.631, 5.262, 21.921], [10.25, 6.122, 13.963], [10.072, 1.762, 21.863], [4.821, 5.262, 21.869], [2.049, 7.011, 20.103], [6.184, 1.764, 20.394], [3.029, 1.442, 14.171], [5.754, 3.51, 16.122], [3.523, 7.01, 21.495], [3.52, 3.511, 21.494], [10.27, 0.052, 17.685], [10.017, 7.01, 19.903], [4.82, 8.76, 21.866], [3.69, 9.456, 15.22], [2.378, 5.26, 21.915], [9.411, 7.92, 14.072], [5.879, 0.788, 15.044], [8.776, 7.011, 21.494], [7.63, 8.767, 21.92], [8.66, 0.057, 14.574], [4.547, 3.375, 17.786], [0.478, 5.256, 18.265], [4.769, 7.011, 19.91], [10.072, 5.259, 21.86], [4.769, 3.511, 19.911], [2.05, 3.512, 20.098], [10.072, 8.756, 21.862], [3.313, 4.928, 17.462], [3.628, 2.234, 16.48], [4.238, 8.882, 17.772], [6.09, 2.042, 18.267], [7.029, 5.378, 16.696], [0.776, 1.767, 18.309], [7.299, 7.014, 20.11], [4.718, 2.393, 14.597], [7.128, 1.702, 16.632], [5.512, 7.076, 16.427], [7.076, 8.503, 14.917], [5.754, 5.201, 18.276], [10.468, 6.22, 15.966], [1.864, 1.875, 15.748], [9.375, 8.935, 16.551], [7.094, 2.756, 13.96], [7.329, 0.829, 13.461], [2.456, 7.171, 16.77], [6.327, 7.058, 13.616], [2.766, 8.095, 12.982], [1.745, 5.304, 16.244]]}, "structure_after_r2SCAN": {"cell_angstrom": [10.5, 10.5, 27.0], "elements": "Si O Si Si Si O O O O Si O O Si O O O O O Si O O Si O O Si Si O Si O Si O O O O Si O O Si O Si O O O Si Si O Si Si Si O Si O O O Si O O O O O O O O Si O O O O O Si O O Hf O Hf O O O O O O Hf O O O Hf Hf O Hf O O Hf Hf Hf O O Hf O Hf O O Hf Hf Hf O Hf O O O Hf O O Hf Hf Hf O O O O O O Hf O O Hf O O O O O O O O O O Hf O O Hf Hf O O O O Mg O O Mg O Mg O Mg", "tags": "00001001110001000001110011011001110110111000011011000011100110111100100022121212221221212222211121112112212222112212212112211122222111111211111111111111", "positions_angstrom": [[8.664, 9.329, 6.073], [10.185, 8.838, 6.012], [7.684, 6.596, 5.926], [7.259, 2.282, 8.352], [5.673, 9.495, 11.462], [2.057, 10.131, 5.994], [5.978, 1.662, 7.558], [4.335, 5.99, 13.014], [4.439, 3.436, 12.799], [2.593, 2.254, 9.0], [9.453, 3.037, 5.079], [3.985, 9.291, 7.469], [4.941, 5.082, 6.099], [9.833, 0.093, 10.562], [10.035, 4.465, 7.328], [1.264, 8.725, 8.058], [8.048, 9.364, 7.593], [1.68, 3.224, 8.125], [7.469, 8.053, 8.392], [1.194, 0.236, 12.462], [3.308, 7.626, 9.35], [0.946, 0.339, 10.886], [6.226, 5.941, 5.583], [8.746, 0.332, 5.462], [5.088, 4.263, 9.067], [5.019, 4.757, 12.083], [8.416, 2.32, 7.236], [8.238, 10.333, 10.265], [3.968, 3.091, 9.284], [5.539, 1.998, 6.012], [4.389, 0.881, 5.742], [10.139, 6.044, 11.972], [0.729, 7.358, 10.086], [7.754, 1.155, 9.429], [3.386, 0.126, 6.783], [1.657, 1.679, 10.223], [0.511, 4.82, 9.783], [2.026, 5.938, 5.946], [4.704, 10.399, 12.449], [7.398, 4.271, 13.712], [6.628, 3.634, 9.004], [6.88, 1.986, 5.09], [7.811, 8.13, 5.325], [4.512, 8.522, 8.77], [0.859, 4.606, 8.242], [7.135, 10.429, 11.549], [8.431, 8.994, 14.921], [1.22, 8.806, 6.436], [0.764, 5.969, 10.882], [4.933, 5.059, 10.484], [9.922, 4.499, 5.699], [8.8, 5.603, 5.304], [1.813, 5.718, 7.547], [5.887, 7.891, 8.252], [2.722, 6.468, 12.976], [8.983, 4.419, 13.768], [5.956, 8.068, 12.031], [4.932, 5.23, 7.703], [3.539, 5.602, 5.481], [1.928, 9.659, 10.329], [8.758, 1.537, 17.019], [0.9, 5.006, 5.183], [5.02, 9.541, 9.967], [1.83, 8.31, 9.47], [7.944, 8.733, 9.84], [7.915, 3.843, 16.994], [4.967, 3.49, 5.788], [1.839, 7.519, 5.693], [1.704, 5.87, 14.126], [8.409, 1.913, 5.665], [7.998, 6.759, 7.54], [3.024, 1.074, 8.027], [5.791, 5.308, 20.373], [6.903, 3.558, 20.082], [5.39, 9.298, 16.113], [9.624, 0.056, 19.885], [2.231, 5.799, 11.568], [7.233, 1.809, 21.896], [0.556, 3.523, 16.095], [4.424, 1.806, 21.848], [9.623, 3.551, 19.881], [3.127, 0.056, 21.471], [6.641, 4.826, 12.353], [1.655, 0.055, 20.079], [6.904, 0.06, 20.083], [2.91, 10.077, 13.269], [0.539, 1.805, 20.362], [6.87, 5.515, 14.681], [0.541, 8.806, 20.364], [1.982, 8.807, 21.894], [1.982, 1.808, 21.888], [8.379, 3.556, 21.469], [0.541, 5.304, 20.363], [9.833, 3.431, 17.608], [6.608, 10.314, 17.172], [0.959, 0.152, 16.3], [5.792, 8.81, 20.371], [0.501, 8.822, 18.227], [9.766, 7.114, 17.627], [7.901, 6.688, 17.555], [4.375, 0.058, 19.888], [3.917, 6.758, 17.809], [2.261, 9.186, 16.856], [8.378, 0.058, 21.471], [7.235, 5.307, 21.899], [10.055, 6.089, 13.932], [9.676, 1.807, 21.841], [4.425, 5.307, 21.847], [1.653, 7.056, 20.081], [5.788, 1.809, 20.372], [2.843, 1.436, 14.109], [5.436, 3.601, 16.099], [3.127, 7.055, 21.473], [3.125, 3.556, 21.472], [9.941, 0.085, 17.617], [9.622, 7.055, 19.881], [4.425, 8.805, 21.844], [3.436, 9.509, 15.241], [1.982, 5.306, 21.893], [9.098, 7.831, 13.995], [5.612, 0.834, 15.069], [8.381, 7.056, 21.472], [7.235, 8.812, 21.898], [8.458, 0.002, 14.417], [4.216, 3.433, 17.752], [0.15, 5.29, 18.234], [4.374, 7.056, 19.888], [9.677, 5.304, 21.838], [4.374, 3.556, 19.889], [1.654, 3.558, 20.076], [9.677, 8.801, 21.84], [2.997, 4.996, 17.464], [3.297, 2.342, 16.401], [4.005, 8.919, 17.766], [5.736, 2.079, 18.232], [6.726, 5.431, 16.688], [0.4, 1.797, 18.3], [6.903, 7.059, 20.088], [4.471, 2.448, 14.582], [6.83, 1.788, 16.618], [5.24, 7.094, 16.389], [6.811, 8.527, 14.894], [5.426, 5.246, 18.26], [10.224, 6.271, 15.928], [1.563, 1.914, 15.612], [9.115, 8.938, 16.455], [6.893, 2.758, 14.058], [7.074, 0.838, 13.439], [2.172, 7.264, 16.772], [6.207, 7.063, 13.586], [2.683, 8.076, 12.988], [1.458, 5.346, 16.268]]}, "run_times": ["melt and quench of 2 cells with the learned potential PET-MAD, 64 runs (152 atoms): 2,771 to 5,399 s each on 4 vCPUs (AMD EPYC, Intel Xeon).", "r²SCAN relaxation, 128 runs (152 atoms): 72 to 537 s each on 16 vCPUs (AMD EPYC, Intel Xeon).", "HSE06 single point, 4 runs (152 atoms): 340 to 747 s each on 16 vCPUs (AMD EPYC, Intel Xeon)."]}